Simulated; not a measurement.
{"formula": "CePrBr5", "space_group": "P2_1/m", "property": "effective masses", "method": {"name": "r²SCAN+rVV10 without spin–orbit coupling or phonons, as the bare bands' conductivity masses, averaged over each edge's carriers at 300 K", "program": "Our DFT code and BoltzTraP2 26.3.1"}, "notes": ["A carrier's mass is the harmonic mean over directions.", "The distance to the next band is the least at one k-point, among the states within 0.1 eV of the edge.", "A density-of-states mass is that of one band with both spins which would hold as many carriers.", "Real 4f levels, which are left out, can lie within the gap, and then take the place of a band edge.", "The moments are held in their order, which a real crystal may have lost at 300 K. Another order, even of nearly the same energy, can halve or double a heavy mass.", "Values are capped at 50 mₑ. A heavier mass is only rough, and the interpolation's noise can make it far too light.", "Coordinates of k are in the reciprocal axes of the conventional cell.", "The remaining notes are on the crystal's structure and ground state.", "Pr is calculated as trivalent, with its 4f electrons held in the core, so their moment and levels are left out. Its PAW file is pslibrary's, regenerated with an added f projector that was set by agreement with VASP.", "r²SCAN leaves the 4f electron of trivalent Ce at the Fermi level, which can make an insulator a metal. A partly filled 4f shell has several states in r²SCAN, and a calculation can end in one that is up to 0.1 eV per atom above the lowest.", "Beside the open 4f shell of trivalent Ce, Eu or Yb, the gap in r²SCAN+rVV10 usually opens at the 4f levels, and was 4 to 8 times too narrow in our tests on five oxides.", "r²SCAN+rVV10 can choose the wrong magnetic order, or give one to a crystal that really has none."], "caution": "Some of these results are doubtful; see the notes after them.", "structure": {"cell": {"a": 7.771, "b": 4.22, "c": 13.369, "beta": 88.79}, "sites": [["Ce", "2e", 0.07, 0.25, 0.158], ["Pr", "2e", 0.5732, 0.25, 0.6613], ["Br", "2e", 0.1729, 0.25, 0.7687], ["Br", "2e", 0.1512, 0.25, 0.3807], ["Br", "2e", 0.4566, 0.25, 0.1774], ["Br", "2e", 0.6515, 0.25, 0.4315], ["Br", "2e", 0.8046, 0.25, 0.9885]], "relaxed_in": "r²SCAN+rVV10", "starting_structure": "a calculated one from the Alexandria database"}, "values": {"electron_mass_mₑ": 12, "electron_masses_by_direction_mₑ": {"along b": 5.9, "along a": 15, "along c": "over 50"}, "electron_density_of_states_mass_mₑ": 5.9, "effective_density_of_conduction_states_at_300_K_per_cm3": 3.6e+20, "conduction_bottom_at": "Γ", "distance_to_the_next_conduction_band_of_its_spin_eV": 0.0, "distance_to_the_conduction_bottom_of_the_other_spin_eV": 0.02, "hole_mass_mₑ": 4.0, "hole_masses_by_direction_mₑ": {"at 2° from a": 2.5, "along b": 3.3, "at 2° from the normal to the ab plane": 17}, "hole_density_of_states_mass_mₑ": 3.2, "effective_density_of_valence_states_at_300_K_per_cm3": 1.4e+20, "valence_top_at": "zone-boundary point k = (0.5, 0, 0.5)", "distance_to_the_next_valence_band_of_its_spin_eV": 0.01, "distance_to_the_valence_top_of_the_other_spin_eV": "over 3"}, "ground_state": {"method": "r²SCAN+rVV10", "program": "our DFT code", "energy_above_hull_meV_per_atom": 1, "magnetic_order_without_the_4f_moments_of_Pr": "ferromagnetic", "kind_of_order_is_decided_in_this_method": false}, "notes_on_the_results": {"notes": ["Electrons, whose edge lies at Γ: 5.93 mₑ along b, 14.6 along a and 110 along c, with a harmonic mean of 12.2. Their density-of-states mass, that of one band with both spins which would hold as many carriers as all their valleys do, is 5.90 mₑ. At the edge's own wavevector, the next band of its spin lies 0.17 eV higher. Among the states within 0.1 eV of the edge, that vertical distance falls to zero. The other spin's edge lies about 0.02 eV higher.", "Holes, whose edge lies at the zone-boundary point k = (0.5, 0, 0.5): 2.51 mₑ at 2° from a, 3.31 along b and 17.2 at 2° from the normal to the ab plane, with a harmonic mean of 3.96. Their density-of-states mass, that of one band with both spins which would hold as many carriers as all their valleys do, is 3.18 mₑ. At the edge's own wavevector, the next band of its spin lies 0.09 eV lower. Among the states within 0.1 eV of the edge, that vertical distance falls to about 0.01 eV. The other spin's edge lies about 3.08 eV lower.", "HSE06 puts the valence top near k = (0, 0.28, 0.49), so the holes' masses may differ from these.", "The gap of these bands, 0.37 eV, is well under HSE06's, 0.76, so their edges may be other states than the real ones, or have other shapes.", "The conduction band may be cerium's 4f, which r²SCAN misplaces.", "The remaining notes are on the crystal's structure and ground state.", "The crystal's strongest bonds, judged by their lengths, formed layers before its relaxation, and now form a three-dimensional network.", "The magnetic order is undecided, since the states that were compared may fill their orbitals differently."], "on_the_method": {"known_error": "We have no test on magnets or on bands as narrow as its electrons' and holes', whose masses depend strongly on the functional, and whose real carriers often hop as small polarons."}}, "run_times": {"this_property": ["Our DFT code, r²SCAN+rVV10 single point with band energies, 5 runs (14 atoms, 96 k-points, spin-polarised): from 2.0 min (bands at 42 k-points) to 3.9 min (bands at 320 k-points) on 16 vCPUs, summing to 13 min.", "BoltzTraP2, band interpolation and Boltzmann transport (14 atoms, 10 bands, 489 irreducible k-points): 8 s on 4 vCPUs (AMD EPYC).", "Together these used 3.6 vCPU-hours."]}}